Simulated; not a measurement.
{"formula": "YMgZn5", "space_group": "Pnma", "property": "electric field gradients and quadrupole couplings", "method": {"name": "r²SCAN", "program": "dft", "known_error": "In our tests on 74 crystals, 83 quadrupole couplings of various elements lay typically 10% from the measured ones, and within 25% four times in five, though small ones can be far off."}, "notes": ["The gradients are for atoms at rest. Vzz is the tensor's principal value of largest size. A coupling is the size of eQVzz/h, for the isotope's tabulated quadrupole moment Q (Stone, IAEA, INDC(NDS)-0833, 2021). A site's number counts its element's sites in the structure's order."], "caution": "Some of these results are doubtful; see the notes after them.", "structure": {"cell": {"a": 8.593, "b": 5.134, "c": 10.76}, "sites": [["Y", "4c", 0.2378, 0.25, 0.06], ["Mg", "4c", 0.3588, 0.25, 0.359], ["Zn", "4c", 0.0827, 0.25, 0.5199], ["Zn", "4c", 0.1981, 0.25, 0.7425], ["Zn", "4c", 0.4557, 0.25, 0.6019], ["Zn", "8d", 0.0651, 0.0079, 0.3119]], "relaxed_in": "r²SCAN", "starting_structure": "a guess, made by putting other elements into another crystal's structure, and relaxing or resizing it with learned potentials"}, "values": {"sites": {"Y": {"Vzz_1e21_V_per_m2": 0.8, "asymmetry": 0.12}, "Mg": {"Vzz_1e21_V_per_m2": -0.32, "asymmetry": 0.42, "isotope": "25Mg", "quadrupole_coupling_size_MHz": 1.52, "highest_NQR_line_MHz": 0.442}, "Zn1": {"Vzz_1e21_V_per_m2": -2.28, "asymmetry": 0.22, "Vzz_axis": "along c", "isotope": "67Zn", "quadrupole_coupling_size_MHz": 6.71, "highest_NQR_line_MHz": 1.99}, "Zn2": {"Vzz_1e21_V_per_m2": 1.26, "asymmetry": 0.55, "Vzz_axis": "towards a neighbouring Zn", "isotope": "67Zn", "quadrupole_coupling_size_MHz": 3.72, "highest_NQR_line_MHz": 1.06}, "Zn3": {"Vzz_1e21_V_per_m2": -1.34, "asymmetry": 0.45, "Vzz_axis": "along c", "isotope": "67Zn", "quadrupole_coupling_size_MHz": 3.96, "highest_NQR_line_MHz": 1.14}, "Zn4": {"Vzz_1e21_V_per_m2": 1.94, "asymmetry": 0.48, "Vzz_axis": "at 68° to its shortest bond (to Zn)", "isotope": "67Zn", "quadrupole_coupling_size_MHz": 5.73, "highest_NQR_line_MHz": 1.65}}}, "ground_state": {"method": "r²SCAN", "program": "dft", "energy_above_hull_meV_per_atom": 0, "magnetic_order": "none"}, "notes_on_the_results": {"notes": ["At Zn2, a coarser mesh of k-points changes the gradient by 12%.", "At Zn3, a coarser mesh of k-points changes the gradient by 9%.", "At Zn4, a coarser mesh of k-points changes the gradient by 10%.", "At Y and Mg, a coarser mesh of k-points may change the gradient by up to a quarter, or by 0.04 × 10²¹ V/m² where it is small."]}, "run_times": {"this_property": ["r²SCAN single point with electric field gradients, 2 runs (28 atoms): 17 s (108 k-points) and 22 s (200 k-points) on 16 vCPUs (AMD EPYC)."]}}